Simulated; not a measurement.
{"formula": "CuCrO2", "space_group": "R-3m", "property": "lattice thermal conductivity", "of": {"temperature_K": 600}, "method": {"name": "the phonons' Boltzmann equation with three-phonon, four-phonon and isotope scattering but none by spins, and wave-like tunnelling between branches, on forces from r²SCAN+U", "program": "The DFT code, phono3py 4.13 and FourPhonon 1.3, with our own scripts for the force constants", "known_error": "In our test of r²SCAN near 300 K on 44 crystals that are bonded in three dimensions, it lay typically 13% above single crystals' measured values and 50% above polycrystals', and one in ten was off by a factor of 2. None of those was a metal or a magnet, or held hydrogen."}, "notes": ["The crystal is taken as perfectly ordered, and any mixing of its elements on one kind of site, as in a solid solution, would usually lower the conductivity, and greatly if their masses differ widely.", "The conductivity is a mean over directions, for the perfect lattice as it is at 0 K, whether or not that survives to this temperature.", "The force constants were fitted to the forces in 78 randomly displaced supercells, with Born charges found by perturbation theory with PBEsol+U, on the crystal as relaxed in that, with a U of 2.8 eV on Cr.", "The strongest bonds set the cubic forces' share, which says little of a loosely held atom.", "The carriers' medians are weighted by the heat that each mode carries, and that of the free path needn't be the product of the other two. These medians follow whichever modes still carry the heat, so more scattering can raise them.", "Branches are counted from the lowest at each wavevector.", "The phonons' mesh has 3,969 wavevectors, and a listed mode's share of the heat is that of all its equivalent wavevectors together. The modes nearest Γ also stand for the longer waves that the mesh misses, so their shares, and those of the lowest frequencies, depend on the mesh. The four-phonon rates are sampled at random, so the lifetime and share of a mode that is scattered mostly that way can be far off.", "Tunnelling between branches is in the conductivity, and is left out of the shares of the heat and of the medians.", "The grains' walls are taken to scatter every phonon. The values by axis within one grain have the bulk crystal's tunnelling.", "The heat capacity and the diffusivity too are the vibrations' alone.", "Wavevectors q are in the reciprocal axes of the conventional cell.", "The remaining notes are on the crystal's structure and ground state.", "In our tests on oxides, the gap in r²SCAN with a U missed measured ones by 0.5 eV on average, and was about as often too wide as too narrow.", "r²SCAN+U can choose the wrong magnetic order, or give one to a crystal that really has none."], "caution": "Some of these results are doubtful; see the notes after them.", "values": {"conductivity_W_per_m_K": 26, "conductivity_by_axis_W_per_m_K": {"a": 24, "b": 24, "c": 31}, "isotopically_pure_conductivity_W_per_m_K": 26, "conductivity_in_100_nm_grains_W_per_m_K": 16, "conductivity_by_axis_within_one_100_nm_grain_W_per_m_K": {"a": 14, "b": 14, "c": 18}, "frequency_below_which_heat_is_carried_in_100_nm_grains_cm-1": {"50%": 176, "90%": 313}, "percent_of_heat_by_the_lowest_three_branches_in_100_nm_grains": 54, "lattice_thermal_diffusivity_mm2_per_s": 7.4, "isochoric_heat_capacity_MJ_per_m3_K": 3.5, "heat_carriers": {"median_free_path_nm": 35, "median_speed_km_per_s": 3.9, "median_lifetime_ps": 8.0, "percent_of_heat_capacity_that_carries_half_the_heat": 1.9}, "frequency_below_which_heat_is_carried_cm-1": {"50%": 130, "90%": 276}, "percent_of_heat_by_frequency_cm-1": {"0 to 50": 26, "50 to 100": 19, "100 to 150": 14, "150 to 200": 17, "200 to 250": 11, "250 to 300": 7, "300 to 350": 3, "over 350": 4}, "percent_of_heat_by_branch": {"1": 20, "2": 16, "3": 33, "4": 11, "5": 13, "6": 4, "7 to 12": 2}, "modes_that_carry_the_most_heat": [{"branch": 1, "at": "q = (1/21, 0, 0)", "equivalent_wavevectors": 6, "frequency_cm-1": 15, "speed_km_per_s": 2.6, "lifetime_ps": 590, "percent_of_heat": 3.9}, {"branch": 2, "at": "q = (1/21, 0, 1/3)", "equivalent_wavevectors": 6, "frequency_cm-1": 34, "speed_km_per_s": 4.2, "lifetime_ps": 150, "percent_of_heat": 2.3}, {"branch": 2, "at": "q = (0, 1/21, 1/3)", "equivalent_wavevectors": 6, "frequency_cm-1": 35, "speed_km_per_s": 4.1, "lifetime_ps": 140, "percent_of_heat": 2.0}, {"branch": 3, "at": "q = (0, 0, 1/3)", "equivalent_wavevectors": 2, "frequency_cm-1": 61, "speed_km_per_s": 9.3, "lifetime_ps": 60, "percent_of_heat": 2.0}, {"branch": 3, "at": "q = (1/21, 0, 0)", "equivalent_wavevectors": 6, "frequency_cm-1": 39, "speed_km_per_s": 6.0, "lifetime_ps": 57, "percent_of_heat": 2.0}, {"branch": 3, "at": "q = (0, 1/21, 1/3)", "equivalent_wavevectors": 6, "frequency_cm-1": 67, "speed_km_per_s": 8.2, "lifetime_ps": 33, "percent_of_heat": 2.0}, {"branch": 1, "at": "q = (0, 1/21, 1/3)", "equivalent_wavevectors": 6, "frequency_cm-1": 27, "speed_km_per_s": 3.3, "lifetime_ps": 150, "percent_of_heat": 1.4}, {"branch": 2, "at": "q = (1/21, 1/21, 1/3)", "equivalent_wavevectors": 12, "frequency_cm-1": 48, "speed_km_per_s": 4.0, "lifetime_ps": 58, "percent_of_heat": 1.3}], "heat_capacity_weighted_anharmonic_linewidth_percent_of_frequency": 2.6, "that_linewidth_without_four_phonon_scattering_percent": 0.8, "cubic_forces_at_classical_thermal_displacements_percent_of_harmonic": 22, "four_phonon_percent_of_heat_carrying_phonons_scattering": 25, "tunnelling_percent_of_conductivity": 1}, "structure": {"cell": {"a": 2.972, "c": 17.095}, "sites": [["Cu", "3a", 0, 0, 0], ["Cr", "3b", 0, 0, 0.5], ["O", "6c", 0, 0, 0.1074]], "relaxed_in": "r²SCAN+U (U = 1 eV on Cr)", "starting_structure": "a measured one from the Crystallography Open Database"}, "ground_state": {"method": "r²SCAN+U", "program": "dft", "energy_above_hull_meV_per_atom": 0, "magnetic_order": "antiferromagnetic"}, "notes_on_the_results": {"notes": ["The forces are those of the antiferromagnetic state that was calculated, at 0 K. Its spins then have less symmetry than the crystal, so the fit averages the force constants over their domains, and misses the harmonic forces by 4.2%. Heat that the spins carry is left out, and so is their scattering of phonons. That scattering would lower the lattice's part, above all where the spins are disordered. In our test at 300 K, MnF₂, MnO and MnTe, and NiO and Fe₂O₃ with a U, came out at 0.7 to 1.4 times their measured conductivities, but Cr₂O₃ at 3.4 times.", "The conductivity would be 56% higher without four-phonon scattering, and unchanged in the relaxation-time approximation. The rise without four-phonon scattering is more than those collisions' share suggests, partly since it rests on modes with little other scattering, which are sampled coarsely.", "Our own correction for the longest sound waves, which phono3py's mesh samples poorly, gives 9% of the conductivity.", "By the fitted force constants, the lowest optical mode at Γ is 144 cm⁻¹, moving the atoms mostly perpendicular to c, with 56% of its kinetic energy on Cu, 33% on Cr and 11% on O; and the lowest mode of the waves that double the cell, at q = (0, 0, 3/2), is 59 cm⁻¹, moving the atoms mostly perpendicular to c, with 64% of its kinetic energy on Cr and 36% on O.", "A separate calculation of its harmonic spectrum, by frozen waves, found no imaginary mode at its own wavevectors.", "The remaining notes are on the crystal's structure and ground state.", "In its magnetic order, a distortion strains the crystal by up to 0.7%, which is averaged out in the structure that is given."]}, "run_times": {"this_property": ["Drawing of randomly displaced supercells: 1 s on 4 vCPUs (AMD EPYC).", "r²SCAN+U single point, 42 runs (spin-polarised): from 10 s (24 atoms, 3×3×3 k-mesh) to 29 s (40 atoms, 18 k-points) on 16 vCPUs (AMD EPYC), summing to 11 min.", "r²SCAN+U single point, 40 runs (spin-polarised): from 12 s (24 atoms, 2×2×2 k-mesh) to 32 s (32 atoms, 2×2×2 k-mesh) on 4 vCPUs (AMD EPYC), summing to 15 min.", "PBEsol+U single point, 2 runs (8 atoms, spin-polarised): 3 s (100 k-points) and 10 s (420 k-points) on 4 vCPUs.", "PBEsol+U relaxation (8 atoms, 100 k-points, spin-polarised, 6 steps): 7 s on 4 vCPUs (Intel Xeon 6975P-C).", "PBEsol+U single point with band energies, 3 runs (8 atoms, 420 k-points, spin-polarised): from 7 s (bands at 11 k-points) to 21 s (bands at 210 k-points) on 4 vCPUs, summing to 37 s.", "PBEsol+U DFPT permittivity and Born charges with their ground state (8 atoms, 168 k-points, 448-point k-mesh for the field's response in a reduced basis, 1,344-point k-mesh for the sum of the electric susceptibility, spin-polarised): 9.4 min on 4 vCPUs (Intel Xeon Platinum 8259CL).", "phono3py and FourPhonon, phonon Boltzmann transport with three-phonon scattering and randomly sampled four-phonon processes, after a fit of force constants to given forces (4 atoms, 3,969 three-phonon q-points): 4.9 min on 16 vCPUs (AMD EPYC).", "Together these used 5.9 vCPU-hours."]}}